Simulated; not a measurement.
{"formula": "Ga3AsS3", "space_group": "Cm", "property": "Seebeck coefficient against doping and temperature", "of": {"carriers": "electrons"}, "method": {"name": "Boltzmann equation at a constant relaxation time, on HSE06's bands with spin–orbit coupling, as our own script fitted them to its levels and r²SCAN's", "program": "The DFT code and BoltzTraP2 26.3.1", "known_error": "In our only tests with gaps over 1 eV in r²SCAN, on three oxides and TiCoSb, whose gaps reach 2.2 eV, it fell short of all 14 measured coefficients, typically by a third."}, "notes": ["BoltzTraP2 interpolated the bands from 526 k-points that symmetry leaves distinct, and misses further points near the edges by about 1 meV.", "Each mass is that of one parabolic band with as many electrons and the same conductivity or Seebeck coefficient.", "The values without an axis are for grains of all orientations side by side. In so low a symmetry the axes are the conductivity's principal ones, which are found anew at each doping and temperature.", "While one sign of carrier conducts, the coefficient depends on how the relaxation time changes with energy, and not on its length. The second set of values has scattering in proportion to the density of states, which in doped crystals missed measurements by more, nearly always falling short, and sometimes had the wrong sign.", "Doping only moves the Fermi level in the static crystal's bands, which is crude at 10²¹ per cm³. Phonon drag and polarons are left out, and whether the crystal can be so doped or so heated isn't calculated.", "The remaining notes are on the crystal's structure and ground state.", "The gap in r²SCAN is typically 20 to 30% too narrow, by our tests."], "caution": "Some of these results are doubtful; see the notes after them.", "structure": {"cell": {"a": 12.757, "b": 3.783, "c": 6.638, "beta": 99.28}, "sites": [["Ga", "2a", 0, 0, 0], ["Ga", "2a", 0.2238, 0, 0.7624], ["Ga", "2a", 0.4926, 0, 0.4969], ["As", "2a", 0.418, 0, 0.8096], ["S", "2a", 0.1756, 0, 0.0666], ["S", "2a", 0.6749, 0, 0.5527], ["S", "2a", 0.9311, 0, 0.3077]], "relaxed_in": "r²SCAN", "starting_structure": "a calculated one, made by putting other elements into a structure from the Materials Project or the Crystallography Open Database and relaxing it with the learned potential PET-OMat"}, "values": {"net_doping_per_cm3": [1e+18, 1e+19, 1e+20, 1e+21], "seebeck_coefficient_microvolt_per_K": {"300 K": [-292, -126, -62, null], "600 K": [-413, -232, -114, null], "900 K": [-501, -312, -162, null]}, "seebeck_coefficient_with_scattering_by_density_of_states_microvolt_per_K": {"300 K": [-235, -71, -10, null], "600 K": [-322, -136, -30, null], "900 K": [-387, -196, -58, null]}, "seebeck_coefficient_by_axis_microvolt_per_K": {"best conducting": {"300 K": [-294, -130, -71, null], "600 K": [-425, -245, -126, null], "900 K": [-518, -328, -173, null]}, "second": {"300 K": [-293, -126, -61, null], "600 K": [-412, -230, -111, null], "900 K": [-498, -309, -158, null]}, "third": {"300 K": [-284, -114, -29, null], "600 K": [-383, -197, -65, null], "900 K": [-453, -262, -113, null]}}, "conductivity_over_relaxation_time_1e18_per_ohm_m_s": {"300 K": [0.14, 1.3, 9.9, null], "600 K": [0.12, 1.2, 9.5, null], "900 K": [0.11, 1.0, 8.9, null]}, "conductivity_over_relaxation_time_by_axis_1e18_per_ohm_m_s": {"best conducting": {"300 K": [0.18, 1.7, 15, null], "600 K": [0.16, 1.6, 14, null], "900 K": [0.15, 1.5, 14, null]}, "second": {"300 K": [0.17, 1.6, 12, null], "600 K": [0.15, 1.4, 11, null], "900 K": [0.13, 1.2, 10, null]}, "third": {"300 K": [0.076, 0.68, 3.3, null], "600 K": [0.058, 0.53, 2.8, null], "900 K": [0.042, 0.39, 2.5, null]}}, "undoped_seebeck_coefficient_microvolt_per_K": {"900 K": -480}, "undoped_seebeck_coefficient_with_scattering_by_density_of_states_microvolt_per_K": {"900 K": -936}, "undoped_seebeck_coefficient_by_axis_microvolt_per_K": {"best conducting": {"900 K": -149}, "second": {"900 K": -1035}, "third": {"900 K": -670}}, "undoped_conductivity_over_relaxation_time_1e18_per_ohm_m_s": {"900 K": 0.00011}, "undoped_conductivity_over_relaxation_time_by_axis_1e18_per_ohm_m_s": {"best conducting": {"900 K": 0.0002}, "second": {"900 K": 0.0001}, "third": {"900 K": 4e-05}}, "undoped_carriers_of_each_sign_per_cm3": {"900 K": 790000000000000.0}, "fermi_level_above_the_conduction_band_bottom_eV": {"300 K": [-0.02, 0.07, 0.25, null], "600 K": [-0.1, 0.03, 0.23, null], "900 K": [-0.23, -0.04, 0.19, null]}, "conductivity_mass_in_electron_masses": {"300 K": [0.2, 0.21, 0.28, null], "600 K": [0.23, 0.24, 0.3, null], "900 K": [0.26, 0.27, 0.32, null]}, "seebeck_mass_in_electron_masses": {"300 K": [0.21, 0.22, 0.46, null], "600 K": [0.27, 0.29, 0.45, null], "900 K": [0.35, 0.37, 0.49, null]}, "highest_power_factor_over_relaxation_time_1e10_W_per_m_K2_s": {"300 K": 3.9, "600 K": 15, "900 K": 35}, "doping_at_that_power_factor_per_cm3": {"300 K": 1e+20, "600 K": 6e+20, "900 K": 6e+20}, "seebeck_coefficient_at_that_power_factor_microvolt_per_K": {"300 K": -59, "600 K": -62, "900 K": -91}, "with_a_coefficient_of_at_least_100_microvolt_per_K": {"highest_power_factor_over_relaxation_time_1e10_W_per_m_K2_s": {"300 K": 2.2, "600 K": 13, "900 K": 31}, "doping_at_that_power_factor_per_cm3": {"300 K": 2e+19, "600 K": 1e+20, "900 K": 4e+20}, "seebeck_coefficient_at_that_power_factor_microvolt_per_K": {"300 K": -101, "600 K": -101, "900 K": -100}}, "gap_of_these_bands_eV": 1.76}, "ground_state": {"method": "r²SCAN", "program": "dft", "energy_above_hull_meV_per_atom": 22, "magnetic_order": "none"}, "notes_on_the_results": {"notes": ["The bands are r²SCAN's, corrected by a fit to HSE06's own levels at 55 k-points. Near the edges the fit misses a point that is left out of it by about 1 meV, on average.", "The bands have a gap of 1.76 eV, against a gap of 1.21 eV in r²SCAN with spin–orbit coupling.", "Within 0.3 eV of their bottom, the conduction bands have minima at Γ (one valley) and at the zone-boundary point k = (1, 0, 0) (one valley, 0.16 eV higher). Here k is in the reciprocal axes of the conventional cell. Valleys with a barrier of under 15 meV between them count as one.", "The undoped values hang on the gap, and the coefficient above all on the assumption that electrons and holes have the same relaxation time. At 900 K they hold only for a perfect crystal, since a real one's defects can outnumber so few carriers. At 900 K the coefficient can be tens of μV/K off, since the sums count no state over 18 kT from the Fermi level. At 300 and 600 K the gap is too wide for the sums to give them.", "A null Seebeck coefficient at one doping is where the Fermi level would lie over 0.5 eV beyond the gap, which wasn't calculated.", "The highest power factor is sought among the dopings of 10¹⁷ to 10²¹ per cm³ that give the coefficient the carriers' own sign, and leave the Fermi level within 0.5 eV of the gap. At 600 and 900 K it is still rising at one of those limits. At 300, 600 and 900 K its coefficient is under 100 μV/K in size, so the carriers' own conduction of heat would leave a poor thermoelectric."]}, "run_times": {"this_property": ["r²SCAN+SOC single point with band energies, 8 runs (7 atoms, 72 k-points): from 8 s (bands at 8 k-points) to 27 s (bands at 127 k-points) on 16 vCPUs (AMD EPYC), summing to 2.2 min.", "Gaussian-process model of a hybrid's correction to the bands, 3 runs: 2 s each on 4 vCPUs (AMD EPYC), summing to 6 s.", "HSE06+SOC single point with band energies, 2 runs (7 atoms, 36 k-points, light settings): 87 s (bands at 23 k-points) and 1.8 min (bands at 19 k-points) on 16 vCPUs.", "BoltzTraP2, band interpolation and Boltzmann transport (7 atoms, 14 bands, 526 irreducible k-points): 39 s on 4 vCPUs (AMD EPYC).", "BoltzTraP2, band interpolation and search for valleys (7 atoms, 14 bands, 526 irreducible k-points): 26 s on 4 vCPUs (AMD EPYC).", "Together these used 92 vCPU-minutes."]}}